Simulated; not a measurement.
{"material": "amorphous SiO₂/largely crystalline HfO₂ with an oxide layer of 75% B and 25% Zr", "family": "dipole layers between amorphous silica and largely crystalline hafnia", "design": {"dopant": "B", "codopant": "Zr", "share": 25}, "added_cations_1e14_per_cm2": {"B": 5.44, "Zr": 1.81}, "method": "Learned potentials made this structure. NEP89 quenched the two films, and PET-MAD relaxed them, and then, with every mass set to 25 u, melted the middle of the stack at 5000 K, held it at 3200 K for 4.5 ps, cooled it to 1400 K in 9 ps and then to 100 K, and relaxed it. r²SCAN at 500 eV (PAW, Γ point, dipole correction) then relaxed it for up to 12 steps, towards 0.12 eV/Å. Atoms tagged 0 stayed where the potentials put them, and those tagged 2 moved as one body. The undoped stacks' and crystalline oxides' values were calculated beforehand in the DFT code, with the same PAW files. A threshold shift is the vacuum step of a blank, which is the same stack with a layer of HfO₂, less this stack's.", "check_against_measurements": "This method missed its check: for six elements, differences between mean shifts were 0.32 V off, where 0.25 was allowed and predicting no change gives 0.44. That supports a large change's direction, and not its size. The other quantities are unchecked. No measured shift was compared for B. No measured shift was compared for Zr.", "limits": "There is no silicon channel, gate metal or fixed charge, and the layer was put at the interface by hand. The potentials have no explicit long-range electrostatics. PET-MAD's energies favour large dipoles more than r²SCAN's do, so it probably exaggerates differences between layers. The slab's free faces can set its gap. The melt's height is fixed by an assumed volume for each oxide, which the added thickness mostly repeats.", "note": "This is one small glass. Its step scatters from glass to glass by 0.6 to 1.2 V, depending on the layer, so only the mean of many is a prediction. A state's shares are as the DFT code divides it among the atoms, and another division would give other shares.", "zero_of_the_shifts": "The blank only adds HfO₂ to HfO₂, which should shift nothing, yet its vacuum step lies 0.26 ± 0.05 V from that of the stack with no layer, for an unknown cause. So the zero of these shifts is unsure by about that much, and those from the blank were mostly more negative than the measured ones. This layer's mean shift is negative from the blank and positive from the stack with no layer, so the calculation doesn't show which way it moves a threshold.", "threshold_shift_of_all_cells_V": {"mean": -0.006, "standard_error": 0.083, "cells": 126, "mean_from_the_stack_with_no_layer": 0.252}, "r2SCAN": {"vacuum_step_hafnia_less_silica_eV": -2.058, "slab_gap_eV": 4.143, "highest_filled_state_shares": {"O": 0.95, "Si": 0.0, "Hf": 0.03, "B": 0.0, "Zr": 0.02}, "lowest_empty_state_shares": {"O": 0.4, "Si": 0.0, "Hf": 0.58, "B": 0.0, "Zr": 0.02}, "threshold_shift_V": 0.217, "largest_force_left_eV_per_angstrom": 0.453, "dopants": {"B": {"effective_coordination_number": 2.78, "oxygen_bond_angstrom": 1.349, "share_of_its_oxygens_on_Si": 0.35, "share_of_its_oxygens_on_Hf": 0.47}, "Zr": {"effective_coordination_number": 5.48, "oxygen_bond_angstrom": 2.061, "share_of_its_oxygens_on_Si": 0.08, "share_of_its_oxygens_on_Hf": 0.67}}, "Si_O_Si_bridges": 44, "oxygens_on_one_Si": 8, "O_O_bonds": 0}, "structure_from_the_learned_potentials": {"cell_angstrom": [10.5, 10.5, 29.0], "elements": "O Si O Si O O Si Si O Si O Si O O O O Si O O O O Si Si O O O Si O O O O O Si O O O O Si O O O O Si O O Si Si Si O O O Si O O Si O O O O O O Si Si O O O O O Si Si Si Si O Hf O O Hf O O O Hf Hf O O O Hf O Hf O Hf O O Hf O O O O Hf O O O O O Hf Hf O O Hf Hf O O Hf Hf O Hf O O Hf O O O O O O O O Hf O Hf O Hf O O O O O O Hf O O O Hf Hf Hf O B O B O O O O B B B O O Zr O Zr O B O O O", "tags": "001110000111110001010111100110010101011101101011111100110110000000000011112222222112121111212222121111112121222222222121111222211122121211112111111111111111111111111", "positions_angstrom": [[10.264, 2.8, 5.586], [2.263, 7.018, 7.13], [0.987, 5.862, 13.374], [4.481, 8.762, 12.108], [3.798, 7.59, 11.198], [3.798, 2.827, 8.375], [10.419, 5.594, 7.626], [8.931, 3.667, 6.095], [3.517, 6.931, 6.127], [4.8, 4.299, 12.32], [4.464, 1.113, 10.206], [3.808, 2.545, 9.944], [7.646, 3.784, 11.189], [3.314, 9.63, 12.917], [2.628, 7.058, 8.711], [5.298, 7.05, 7.951], [6.586, 6.3, 8.543], [5.422, 8.223, 13.309], [7.691, 7.498, 8.608], [8.525, 6.372, 10.809], [1.378, 5.684, 6.947], [8.334, 1.191, 14.036], [3.177, 0.513, 13.791], [9.289, 2.286, 10.026], [0.599, 0.529, 11.081], [4.754, 1.205, 6.434], [3.985, 2.627, 6.771], [5.51, 9.512, 11.062], [2.203, 1.458, 12.935], [5.816, 10.239, 8.404], [1.142, 0.468, 6.216], [2.667, 0.656, 15.352], [9.658, 3.0, 8.656], [6.842, 1.666, 14.391], [2.437, 2.69, 6.222], [0.947, 3.478, 12.068], [10.167, 6.987, 8.402], [7.215, 5.351, 11.164], [4.584, 3.657, 10.828], [8.705, 7.766, 14.515], [7.506, 3.908, 5.308], [1.488, 8.481, 10.705], [5.765, 0.208, 9.998], [3.308, 9.922, 7.526], [8.648, 1.73, 12.531], [5.055, 7.336, 6.364], [0.532, 9.659, 10.14], [9.024, 7.428, 9.558], [6.232, 5.666, 9.937], [7.023, 1.144, 10.485], [9.545, 8.883, 10.105], [1.739, 4.94, 12.286], [1.452, 8.335, 6.622], [1.031, 9.946, 8.623], [2.451, 7.222, 10.341], [2.279, 2.339, 10.337], [5.306, 8.948, 6.14], [1.851, 5.805, 10.885], [6.046, 5.398, 12.34], [5.923, 6.235, 5.498], [10.247, 4.506, 8.808], [1.723, 9.815, 7.201], [6.281, 4.722, 6.07], [6.855, 5.044, 7.559], [4.933, 3.802, 6.142], [8.547, 2.899, 7.477], [9.44, 5.187, 6.404], [0.447, 2.175, 8.071], [0.943, 2.064, 6.501], [4.836, 10.209, 7.099], [1.398, 1.923, 11.611], [8.084, 2.224, 11.095], [9.286, 4.809, 18.266], [0.392, 8.632, 17.701], [0.62, 6.24, 23.628], [0.614, 8.682, 23.69], [9.369, 2.294, 23.267], [2.365, 6.289, 21.67], [4.115, 6.239, 23.627], [2.366, 1.042, 21.686], [2.365, 7.535, 23.259], [4.018, 9.139, 18.146], [3.905, 2.394, 19.765], [9.366, 9.014, 21.876], [3.316, 4.756, 12.785], [5.868, 2.294, 23.267], [7.722, 2.3, 19.793], [5.892, 1.122, 19.563], [7.573, 7.654, 19.777], [2.331, 6.53, 19.529], [5.863, 6.293, 21.669], [9.283, 1.807, 15.17], [0.618, 4.876, 22.151], [2.366, 3.76, 21.87], [7.617, 8.682, 23.692], [0.617, 3.438, 23.686], [4.04, 10.372, 19.956], [9.366, 7.538, 23.26], [7.678, 10.335, 19.954], [5.822, 2.57, 18.11], [4.341, 8.951, 16.177], [5.717, 5.179, 17.884], [7.46, 5.07, 19.972], [9.333, 6.399, 19.542], [4.116, 10.128, 22.168], [0.66, 10.432, 20.048], [9.369, 6.29, 21.673], [0.673, 4.198, 17.844], [7.618, 10.13, 22.17], [5.868, 3.764, 21.872], [7.618, 0.996, 23.644], [2.367, 2.292, 23.268], [0.616, 10.128, 22.168], [9.37, 3.76, 21.868], [7.62, 4.876, 22.149], [0.62, 0.995, 23.644], [4.115, 8.68, 23.688], [9.453, 1.123, 19.457], [4.118, 0.994, 23.643], [0.416, 2.74, 16.517], [4.214, 7.65, 19.594], [5.901, 10.129, 18.176], [2.338, 8.002, 18.035], [5.868, 9.018, 21.88], [7.62, 3.439, 23.682], [5.867, 1.046, 21.686], [5.866, 7.536, 23.259], [9.145, 7.563, 17.801], [5.861, 6.477, 19.647], [9.463, 10.108, 18.048], [4.116, 4.876, 22.151], [2.366, 9.014, 21.877], [0.681, 2.381, 19.209], [9.367, 1.041, 21.687], [0.496, 7.579, 19.554], [7.615, 6.241, 23.622], [0.472, 5.564, 16.431], [2.25, 1.172, 19.616], [0.681, 5.144, 19.959], [6.104, 7.452, 17.666], [4.116, 3.437, 23.684], [7.687, 9.023, 18.242], [5.781, 8.185, 15.21], [4.12, 3.71, 18.335], [0.536, 8.29, 15.815], [5.625, 1.957, 13.861], [8.902, 2.126, 17.574], [8.36, 9.01, 14.844], [2.571, 0.241, 17.71], [2.544, 5.03, 18.099], [4.724, 0.954, 13.892], [5.354, 3.168, 13.336], [5.854, 6.249, 16.993], [9.699, 2.199, 16.402], [2.798, 1.163, 16.616], [7.463, 4.017, 16.201], [5.694, 6.238, 15.68], [10.412, 6.596, 14.878], [8.862, 5.092, 14.423], [7.582, 3.663, 18.31], [7.454, 9.168, 15.945], [8.134, 4.547, 15.278], [4.219, 5.094, 20.02], [8.589, 10.093, 14.038], [3.145, 2.426, 17.028]]}, "structure_after_r2SCAN": {"cell_angstrom": [10.5, 10.5, 29.0], "elements": "O Si O Si O O Si Si O Si O Si O O O O Si O O O O Si Si O O O Si O O O O O Si O O O O Si O O O O Si O O Si Si Si O O O Si O O Si O O O O O O Si Si O O O O O Si Si Si Si O Hf O O Hf O O O Hf Hf O O O Hf O Hf O Hf O O Hf O O O O Hf O O O O O Hf Hf O O Hf Hf O O Hf Hf O Hf O O Hf O O O O O O O O Hf O Hf O Hf O O O O O O Hf O O O Hf Hf Hf O B O B O O O O B B B O O Zr O Zr O B O O O", "tags": "001110000111110001010111100110010101011101101011111100110110000000000011112222222112121111212222121111112121222222222121111222211122121211112111111111111111111111111", "positions_angstrom": [[10.264, 2.8, 5.586], [2.263, 7.018, 7.13], [1.121, 5.698, 13.286], [4.619, 8.649, 11.931], [3.868, 7.532, 11.042], [3.798, 2.827, 8.375], [10.419, 5.594, 7.626], [8.931, 3.667, 6.095], [3.517, 6.931, 6.127], [4.908, 4.089, 12.286], [4.364, 0.955, 10.186], [3.82, 2.444, 9.918], [7.713, 3.747, 11.142], [3.516, 9.583, 12.698], [2.628, 7.058, 8.711], [5.298, 7.05, 7.951], [6.586, 6.3, 8.543], [5.521, 7.966, 13.069], [7.691, 7.498, 8.608], [8.538, 6.333, 10.79], [1.378, 5.684, 6.947], [8.199, 0.613, 13.693], [3.112, 0.315, 13.664], [9.305, 2.227, 9.992], [0.581, 0.462, 11.036], [4.754, 1.205, 6.434], [3.985, 2.627, 6.771], [5.682, 9.452, 10.99], [2.147, 1.307, 12.873], [5.816, 10.239, 8.404], [1.142, 0.468, 6.216], [2.407, -0.063, 15.087], [9.658, 3.0, 8.656], [6.735, 1.062, 14.169], [2.437, 2.69, 6.222], [0.94, 3.373, 12.029], [10.167, 6.987, 8.402], [7.248, 5.299, 11.137], [4.707, 3.482, 10.787], [8.686, 7.229, 14.13], [7.506, 3.908, 5.308], [1.473, 8.389, 10.701], [5.754, 0.191, 9.958], [3.308, 9.922, 7.526], [8.554, 1.476, 12.368], [5.055, 7.336, 6.364], [0.533, 9.589, 10.12], [9.021, 7.408, 9.552], [6.239, 5.659, 9.942], [6.93, 1.234, 10.342], [9.541, 8.855, 10.1], [1.84, 4.767, 12.202], [1.452, 8.335, 6.622], [1.031, 9.946, 8.623], [2.465, 7.154, 10.318], [2.29, 2.309, 10.323], [5.306, 8.948, 6.14], [1.971, 5.69, 10.844], [6.087, 5.26, 12.33], [5.923, 6.235, 5.498], [10.247, 4.506, 8.808], [1.723, 9.815, 7.201], [6.281, 4.722, 6.07], [6.855, 5.044, 7.559], [4.933, 3.802, 6.142], [8.547, 2.899, 7.477], [9.44, 5.187, 6.404], [0.447, 2.175, 8.071], [0.943, 2.064, 6.501], [4.836, 10.209, 7.099], [1.381, 1.832, 11.554], [8.06, 2.174, 11.006], [9.234, 4.032, 17.817], [0.5, 8.043, 17.521], [0.599, 5.355, 23.126], [0.594, 7.796, 23.188], [9.349, 1.408, 22.765], [2.345, 5.404, 21.168], [4.095, 5.354, 23.125], [2.346, 0.156, 21.184], [2.345, 6.65, 22.757], [3.953, 8.273, 17.737], [4.005, 1.556, 19.459], [9.345, 8.129, 21.374], [3.396, 4.489, 12.733], [5.848, 1.408, 22.765], [7.661, 1.474, 19.31], [5.872, 0.289, 19.08], [7.57, 6.821, 19.306], [2.341, 5.631, 19.046], [5.843, 5.408, 21.167], [9.273, 0.949, 14.822], [0.598, 3.991, 21.649], [2.346, 2.874, 21.368], [7.597, 7.797, 23.19], [0.596, 2.553, 23.184], [3.956, 9.532, 19.441], [9.346, 6.652, 22.758], [7.65, 9.498, 19.495], [5.788, 1.725, 17.599], [4.29, 8.14, 15.785], [5.675, 4.331, 17.391], [7.413, 4.203, 19.487], [9.348, 5.629, 19.053], [4.096, 9.243, 21.666], [0.662, 9.559, 19.517], [9.349, 5.404, 21.171], [0.638, 3.418, 17.395], [7.597, 9.244, 21.668], [5.848, 2.879, 21.37], [7.598, 0.111, 23.142], [2.347, 1.406, 22.766], [0.596, 9.243, 21.666], [9.35, 2.874, 21.366], [7.6, 3.991, 21.647], [0.6, 0.109, 23.142], [4.094, 7.795, 23.186], [9.423, 0.352, 19.017], [4.098, 0.109, 23.141], [0.452, 1.959, 16.061], [4.259, 6.783, 19.11], [5.851, 9.254, 17.757], [2.35, 7.054, 17.598], [5.847, 8.133, 21.378], [7.6, 2.553, 23.18], [5.847, 0.16, 21.184], [5.846, 6.651, 22.757], [9.228, 6.87, 17.395], [5.909, 5.645, 19.144], [9.392, 9.408, 17.596], [4.096, 3.99, 21.649], [2.345, 8.129, 21.375], [0.622, 1.57, 18.835], [9.347, 0.155, 21.185], [0.533, 6.756, 19.201], [7.594, 5.356, 23.12], [0.477, 4.914, 16.151], [2.251, 0.413, 19.116], [0.671, 4.302, 19.455], [6.225, 6.563, 17.12], [4.096, 2.552, 23.182], [7.701, 8.245, 17.757], [5.795, 7.433, 14.886], [4.123, 2.849, 17.987], [0.556, 7.801, 15.61], [5.583, 1.718, 13.825], [8.932, 1.41, 17.153], [8.236, 8.457, 14.388], [2.193, -0.847, 17.33], [2.551, 4.105, 17.636], [4.438, 1.077, 14.144], [5.585, 2.939, 13.221], [5.822, 5.376, 16.474], [9.727, 1.42, 15.989], [2.503, 0.203, 16.394], [7.535, 3.317, 15.722], [5.547, 5.416, 15.181], [10.393, 6.16, 14.729], [8.934, 4.569, 14.067], [7.553, 2.856, 17.817], [7.399, 8.567, 15.558], [8.197, 3.943, 14.85], [4.203, 4.244, 19.54], [8.32, 9.508, 13.505], [2.911, 1.325, 17.097]]}, "run_times": ["melt and quench of 2 cells with the learned potential PET-MAD, 64 runs (165 atoms): 2,003 to 8,393 s each on 4 vCPUs (AMD EPYC, Intel Xeon).", "r²SCAN relaxation, 128 runs (165 atoms): 113 to 844 s each on 16 vCPUs (AMD EPYC, Intel Xeon).", "HSE06 single point, 4 runs (165 atoms): 447 to 680 s each on 16 vCPUs (AMD EPYC, Intel Xeon)."]}